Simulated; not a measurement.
{"formula": "BaGa2Ge2O8", "space_group": "P2_1/c", "property": "point defect", "of": {"defect": "Al on Ge's site", "site": ["Ge", "4e", 0.0628, 0.0835, 0.7355]}, "method": {"name": "HSE06 supercell at one k-point, with the atoms held where r²SCAN left them after a search in PBEsol, and corrected for its size", "program": "VASP 6.6.1, with our DFT code for the band gap and the permittivities, and pydefect 0.10.1 for the correction", "known_error": "Only two deep acceptors' levels were checked, which were 0.06 and 0.13 eV deeper than measured; it binds localised holes less deeply than our study in r²SCAN, by up to 2 eV in the widest gaps."}, "notes": ["Charges from +1 to −1 were calculated, in a supercell of 104 atoms whose images lie 12.8 Å apart. There, at one mean-value k-point, away from Γ, VASP relaxed nine defect structures with PBEsol, and then, with r²SCAN, the best at each charge that the defect held. A relaxation stops, often at its first step in the second functional, once it is predicted to gain under 4 meV more in the first or 8 meV in the second, and that gain is counted. One that runs out of steps may have up to 50 meV left. The size correction (after Kumagai and Oba) uses a static permittivity of 7.1 to 7.3 by axis. Of two sites it is on the one that is lowest at a charge of −1, by 0.14 eV in PBEsol. Its other charges were started only there, and on another site its levels may differ.", "Only the nearest neighbours are listed, so longer bonds may be left out.", "The remaining notes are on the crystal's structure and ground state.", "The gap in r²SCAN is typically 20 to 30% too narrow, by our tests."], "caution": "Some of these results are doubtful; see the notes after them.", "structure": {"cell": {"a": 8.794, "b": 9.954, "c": 9.372, "beta": 90.32}, "sites": [["Ba", "4e", 0.2499, 0.0879, 0.1087], ["Ga", "4e", 0.0712, 0.6919, 0.0615], ["Ga", "4e", 0.4328, 0.0798, 0.7288], ["Ge", "4e", 0.0628, 0.0835, 0.7355], ["Ge", "4e", 0.4386, 0.6961, 0.065], ["O", "4e", 0.006, 0.0771, 0.3027], ["O", "4e", 0.0587, 0.6336, 0.6257], ["O", "4e", 0.0629, 0.1916, 0.5898], ["O", "4e", 0.2447, 0.0879, 0.8137], ["O", "4e", 0.2609, 0.6433, 0.0065], ["O", "4e", 0.4297, 0.1906, 0.5746], ["O", "4e", 0.4411, 0.6363, 0.624], ["O", "4e", 0.4928, 0.0896, 0.2992]], "relaxed_in": "r²SCAN", "starting_structure": "a measured one from the Crystallography Open Database"}, "values": {"host_band_gap_eV": 5.32, "stable_charges": [0, -1], "further_charges_may_be_stable": true, "transition_levels": [{"charges": "0/-1", "above_valence_band_eV": 1.34, "below_conduction_band_eV": 3.98}]}, "ground_state": {"method": "r²SCAN", "program": "our DFT code", "energy_above_hull_meV_per_atom": 0, "magnetic_order": "none"}, "notes_on_the_results": {"notes": ["VASP then ran HSE06 on two of the defect's structures and on the perfect cell, with the atoms held. Those are the states that were stable in r²SCAN or might become so, and the hybrid hasn't tested any other charge. The valence-band top is the perfect cell's highest level, moved by r²SCAN's step from its k-point to the true top, and the gap of 5.3 eV is HSE06's by our DFT code.", "As the Fermi level rises through the gap, the defect's charge goes from 0 to −1. (0/−1) lies 1.34 eV above the valence-band top and 3.98 eV below the conduction-band bottom. No positive state was found to be stable in the gap (but no starting structure put a second hole into the first one's distortion).", "Counting from the valence-band top, the study from r²SCAN's energies, in the same gap, has (0/−1) at 2.13 eV. That study's energy at a charge of 0 isn't plain r²SCAN's, whose self-interaction tends to spread a carrier. The trapped hole's energy is taken from its orbital, as calculated in the same structure without that carrier.", "At a charge of −1, it has 4 O at 1.75 Å, where Ge had 4 O at 1.75 Å. At a charge of 0, with one unpaired electron and 80% of the atoms' spin on one O, it has 4 O at 1.71 to 1.83 Å, where Ge had 4 O at 1.75 Å.", "With self-interaction taken out, the study in r²SCAN traps a hole 2.13 eV from the valence-band top, at a charge of 0. Methods can differ by half an eV or more on such a carrier, even on one structure.", "HSE06 often makes so wide a gap too narrow, by a few tenths of an eV or, in the widest, by over 2 eV, so levels may lie further from one edge or both than is given, and one just inside the true gap may be missed.", "The remaining notes are on the crystal's structure and ground state.", "An estimate puts this formula's other structure higher. It rests on a stored DFT result in our DFT code's r²SCAN+rVV10, shifted by a fit to the scale of our DFT code's r²SCAN. Only the shift depends on a structure that a learned potential relaxed."]}, "run_times": {"this_property": ["Our DFT code, r²SCAN single point (52 atoms, 16 k-points): 18 s on 16 vCPUs (AMD EPYC).", "Our DFT code, HSE06 single point with band energies (52 atoms, 8 k-points, bands at 1 k-point): 3.6 min on 32 vCPUs (AMD EPYC).", "Our DFT code, r²SCAN single point with band energies (52 atoms, 24 k-points, bands at 4 k-points): 23 s on 16 vCPUs (AMD EPYC).", "Our DFT code, r²SCAN DFPT Γ-point phonons, permittivity and Born charges with their ground state (52 atoms, 16 k-points, further k-points of its own for the field's response): 4.8 min on 16 vCPUs (AMD EPYC).", "pydefect, finite-size charge corrections, 19 runs: 2 to 4 s each on 4 vCPUs, summing to 48 s.", "Its runs, timed or not, include those on the perfect crystal, and the semilocal search for the defect's structures."]}}